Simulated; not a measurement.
{"formula": "Mo2Rh5Ir", "space_group": "Amm2", "property": "plasma frequency and Fermi velocity", "method": {"name": "r²SCAN", "program": "The DFT code and BoltzTraP2 26.3.1", "known_error": "In our tests on 28 metals, its plasma frequencies missed the measured ones by 13% in the median and were mostly too high, most of all in the magnets Fe and FeSn, at 1.7 and 2.6 times the measured."}, "notes": ["BoltzTraP2 interpolated the bands from 2031 irreducible k-points. The sums over the Fermi surface are at 300 K, without spin–orbit coupling. The plasma frequency is Drude's, unscreened. All electrons are taken to have one mean free path λ, which isn't calculated. Correlations that make electrons heavier are left out."], "values": {"plasma_frequency_eV": 4.83, "rms_fermi_velocity_1e5_m_per_s": 4.01, "resistivity_times_mean_free_path_1e-16_ohm_m2": 9.32, "lowest_plasma_frequency_eV": 4.73, "highest_plasma_frequency_eV": 5.01, "resistivity_times_mean_free_path_along_best_axis_1e-16_ohm_m2": 8.66, "resistivity_times_mean_free_path_along_worst_axis_1e-16_ohm_m2": 10.3}, "structure": {"cell": {"a": 4.346, "b": 5.46, "c": 9.482}, "sites": [["Mo", "2a", 0, 0, 0], ["Mo", "2b", 0.5, 0, 0.3351], ["Rh", "2a", 0, 0, 0.4996], ["Rh", "4d", 0, 0.2498, 0.2498], ["Rh", "4e", 0.5, 0.2497, 0.0845], ["Ir", "2b", 0.5, 0, 0.8334]], "relaxed_in": "r²SCAN", "starting_structure": "a calculated one from the Open Quantum Materials Database"}, "ground_state": {"method": "r²SCAN", "program": "dft", "energy_above_hull_meV_per_atom": 0, "magnetic_order": "none"}, "notes_on_the_results": {"notes": ["The plasma frequency is 5.01 eV along b, 4.75 along a and 4.73 along c, with a root mean square of 4.83. On their own k-mesh, these sums have 0.78 states per eV and atom at the Fermi level.", "The resistivity times λ is 8.66 × 10⁻¹⁶ Ω m² along a, 9.17 along b and 10.3 along c, with a harmonic mean of 9.32."]}, "run_times": {"this_property": ["r²SCAN single point with band energies (8 atoms, 441 k-points, bands at 125 k-points): 24 s on 4 vCPUs (AMD EPYC).", "r²SCAN single point with band energies, 7 runs (8 atoms, 441 k-points): from 12 s (bands at 301 k-points) to 29 s (bands at 1,016 k-points) on 16 vCPUs (AMD EPYC), summing to 2.2 min.", "BoltzTraP2, band interpolation and Boltzmann transport, 4 runs (8 atoms): from 6 s (9 bands, 125 irreducible k-points) to 25 s (10 bands, 2,031 irreducible k-points) on 4 vCPUs (Intel Xeon), summing to 49 s.", "Together these used 40 vCPU-minutes."]}}